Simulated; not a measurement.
{"formula": "Ni2InSeS2", "space_group": "Cc", "property": "Bader charges", "method": {"name": "r²SCAN, with Bader's analysis of the density", "program": "our DFT code", "known_error": "In our tests on over 100 crystals, our DFT code's and VASP's mean charges of an element differed by 0.01 e in the median, and by about 0.3 e at most, in perchlorates, where our DFT code's match a calculation with all the electrons."}, "notes": ["Sites are numbered by element in the order of the structure's list, and are given only where an element's atoms differ by 0.05 e or more.", "A Bader charge is not an oxidation state: in a salt it's usually smaller, and in an alloy it also counts how the atoms share the space.", "Our own script averages the atoms' charges, and gives any maximum of the density on a bond between two like atoms of a non-metal or metalloid to those atoms.", "The remaining notes are on the crystal's structure and ground state.", "r²SCAN's large moments can open a gap in a chalcogenide or pnictide of Fe, Co or Ni that is really a metal, as FeSe is, though a real gap may also be over twice as wide.", "r²SCAN can choose the wrong magnetic order, or give one to a crystal that really has none."], "caution": "The crystal's structure or ground state is in some doubt; see the notes after the results.", "values": {"mean_charges_e": {"Ni": 0.59, "In": 1.22, "Se": -0.65, "S": -0.88}, "charges_of_unlike_sites_e": {"Ni1": 0.56, "Ni2": 0.63}, "mean_basin_volumes_Å3": {"Ni": 13.6, "In": 19.3, "Se": 26.9, "S": 24.1}}, "structure": {"cell": {"a": 6.683, "b": 11.584, "c": 6.551, "beta": 106.7}, "sites": [["Ni", "4a", 0, 0.0901, 0], ["Ni", "4a", 0.0003, 0.2535, 0.4513], ["In", "4a", 0.497, 0.0911, 0.4771], ["Se", "4a", 0.4012, 0.4114, 0.1204], ["S", "4a", 0.3527, 0.0966, 0.0764], ["S", "4a", 0.3421, 0.2629, 0.6039]], "relaxed_in": "r²SCAN", "starting_structure": "a calculated one from the Open Quantum Materials Database"}, "ground_state": {"method": "r²SCAN", "program": "our DFT code", "energy_above_hull_meV_per_atom": 88, "magnetic_order": "antiferromagnetic"}, "notes_on_the_results": {"notes": ["The remaining notes are on the crystal's structure and ground state.", "Against the structure on which the magnetic orders were first compared, the lowest one's relaxation strains the crystal by up to 1.5% and shifts atoms by up to 0.15 Å."]}, "run_times": {"this_property": ["Our DFT code, r²SCAN single point with Bader charges (12 atoms, 420 k-points, spin-polarised): 3.8 min on 16 vCPUs (AMD EPYC)."]}}